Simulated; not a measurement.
{"formula": "BeCl2", "space_group": "Ibam", "property": "the cohesive energy", "method": {"name": "diffusion Monte Carlo on cohesion, starting from the crystal as relaxed in r²SCAN+rVV10", "program": "QMCPACK 4.4.0; Quantum ESPRESSO 7.5", "as_run": ["QMCPACK calculated the energy by diffusion Monte Carlo, with the nodes of LDA's orbitals, for the structure that r²SCAN+rVV10 relaxed, and moved no atom."], "by_quantity": ["cohesive energy: diffusion Monte Carlo"], "in_general": "Fixed-node diffusion Monte Carlo on LDA's orbitals with ccECP pseudopotentials, extrapolated from two supercells and two time steps, without vibrations or spin–orbit coupling. In our tests this set-up missed twelve simple crystals' measurements without zero-point energy (Goldzak et al., 2022) by 0.05 eV per atom on average and 0.12 at most. r²SCAN's average was 0.06. This set-up missed some compounds of Ti or later groups' metals by up to 0.8. Quantum ESPRESSO gives the crystal's orbitals and size corrections, and QMCPACK its energy. The free atoms are QMCPACK's on PySCF's orbitals, or PySCF's alone for H, Li, Be, Na and Mg. Our own scripts extrapolate the energies.", "caveats": ["The error is that of the walks' statistics and of the extrapolation from two supercells to an endless crystal, with an allowance for the fixed nodes and the pseudopotentials. That allowance, 0.06 eV per atom, mostly cancels between two forms of one formula. But a run scatters by about 0.02, or about its statistical error where that is larger, and such scatter doesn't cancel."]}, "notes": ["QMCPACK calculated the energy by diffusion Monte Carlo, with the nodes of LDA's orbitals, for the structure that r²SCAN+rVV10 relaxed, and moved no atom.", "The error is that of the walks' statistics and of the extrapolation from two supercells to an endless crystal, with an allowance for the fixed nodes and the pseudopotentials. That allowance, 0.06 eV per atom, mostly cancels between two forms of one formula. But a run scatters by about 0.02, or about its statistical error where that is larger, and such scatter doesn't cancel. The statistical error is a chosen aim, which longer walks would lower."], "caution": "Some of these results are doubtful; see the notes after them.", "values": {"cohesive_energy_by_diffusion_Monte_Carlo_in_eV_per_atom": 3.7, "correction_by_diffusion_Monte_Carlo_to_the_cohesive_energy_in_eV_per_atom": -0.16}, "structure": {"cell": {"a": 5.155, "b": 9.693, "c": 5.204}, "sites": [["Be", "4a", 0, 0, 0.25], ["Cl", "8j", 0.2129, 0.1135, 0]], "relaxed_in": "r²SCAN+rVV10", "starting_structure": "a measured one from the Crystallography Open Database"}, "notes_on_the_results": {"notes": ["Cohesive energy by diffusion Monte Carlo: 3.70 ± 0.07 eV per atom, from free atoms with the same pseudopotentials, without zero-point motion.", "r²SCAN+rVV10 itself gives 3.86 eV per atom, so the correction by diffusion Monte Carlo is −0.16 ± 0.07.", "The walks were in supercells of 12 and 48 atoms at a time step of 0.025 Ha⁻¹, and in the smaller at 0.05 too. Their cohesive energies were first corrected in LDA, by +0.001 and +0.001 eV per atom for their k-points, and by −0.446 and −0.111 for their size, after Kwee, Zhang and Krakauer (2008). The extrapolation to an endless crystal then changes the larger's by +0.027, and that to no time step by +0.017. The walks' statistics alone give an error of 0.018. In our tests this set-up bound three of four binary compounds of Be too weakly, by about 0.1 eV per atom, so the cohesive energy of BeCl₂ may be too low by about that much."], "on_the_method": {"caveats": ["The walks' statistics alone give an error of 0.018. In our tests this set-up bound three of four binary compounds of Be too weakly, by about 0.1 eV per atom, so the cohesive energy of BeCl₂ may be too low by about that much."], "uncertainty_of_the_calculation": {"cohesive energy": "0.07 eV per atom"}}}, "run_times": {"this_calculation": ["Quantum ESPRESSO, LDA ground states without and with the KZK finite-size correction (6 atoms, 4×4×4 k-mesh, 150 Ry cutoff): 24 s on 16 vCPUs (Intel Xeon)."]}}